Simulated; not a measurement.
{"formula": "MgCd2ZnSe4", "space_group": "I-4", "property": "piezoelectric response", "method": {"name": "r²SCAN+rVV10, from the Berry phases and stresses of strained cells, the Born charges and the vibrations at Γ, at 0 K, with the response to a field in r²SCAN", "program": "dft", "known_error": "In our tests of r²SCAN on three crystals like wurtzite, d₃₃ was 2 to 20% from the measured one, and a soft crystal's coefficients, or those whose electrons' and atoms' parts largely cancel, can be much further off."}, "notes": ["The coefficients are the independent ones of one domain, in Voigt's notation, with x along a and y in the plane of a and b. e is for a held strain, and d for a free crystal.", "The remaining notes are on the crystal's structure and ground state.", "The gap in r²SCAN+rVV10 is typically 20 to 30% too narrow, by our tests."], "caution": "Some of these results are doubtful; see the notes after them.", "values": {"largest_longitudinal_e_C_per_m2": 0.23, "largest_longitudinal_d_pC_per_N": 4.5, "largest_shear_d_pC_per_N": 7.9, "size_of_hydrostatic_d_pC_per_N": 0.0, "largest_longitudinal_g_mV_m_per_N": 55.9, "largest_thickness_coupling_k2_percent": 0.7, "largest_shear_thickness_coupling_k2_percent": 2.0, "largest_clamped_film_e31f_C_per_m2": 0.22, "largest_harvesting_figure_GPa": 0.6, "e_C_per_m2": {"e14": -0.2, "e15": 0.01, "e31": 0.01, "e36": -0.19}, "d_pC_per_N": {"d14": -7.9, "d15": 0.6, "d31": 0.3, "d36": -7.3}, "elastic_constants_GPa": {"C11": 70.2, "C12": 49.4, "C13": 49.4, "C33": 69.7, "C44": 25.7, "C66": 26.3, "C16": -0.1}}, "structure": {"cell": {"a": 5.947, "c": 11.84}, "sites": [["Mg", "2a", 0, 0, 0], ["Cd", "2b", 0, 0, 0.5], ["Cd", "2c", 0, 0.5, 0.25], ["Zn", "2d", 0, 0.5, 0.75], ["Se", "8g", 0.2298, 0.258, 0.8716]], "relaxed_in": "r²SCAN+rVV10", "starting_structure": "a calculated one from the Open Quantum Materials Database"}, "ground_state": {"method": "r²SCAN+rVV10", "program": "dft", "energy_above_hull_meV_per_atom": 12, "magnetic_order": "none"}, "notes_on_the_results": {"notes": ["The longitudinal e is largest in size along (x, y, z) = (0.58, 0.58, 0.58), at −0.23 C/m². Of that, +0.68 comes from the electrons with the atoms held, and −0.91 from the atoms' shifts.", "A plate's most nearly longitudinal thickness vibration has a coupling k² of up to 0.7%, with the plate's normal along (x, y, z) = (0.56, 0.60, 0.58). Along it, the static permittivity with the cell held is 8.8, and the stiffness against stretching is 91 GPa. A shear thickness vibration's k² is up to 2.0%, with the normal along (x, y, z) = (0.68, 0.73, 0.00).", "In a film that its substrate holds in the plane, the transverse coefficient e₃₁,f, which is the charge on its faces for a stretch in the plane, is up to 0.22 C/m² in size, with the film's normal along (x, y, z) = (0.58, 0.58, 0.57). The harvesting figure e₃₁,f²/ε is up to 0.6 GPa, with the normal along (x, y, z) = (0.57, 0.59, 0.58), where the film's relative permittivity is 8.9.", "In size, the largest longitudinal d is 4.5 pC/N, along (x, y, z) = (0.56, 0.60, 0.58). The largest voltage coefficient g of a plate with electrodes on its faces, which is d over the free crystal's permittivity, both along its normal, is 55.9 mV m/N, along (x, y, z) = (0.56, 0.60, 0.58). The largest shear coefficient of any cut is 7.9 pC/N in size, with the field along (x, y, z) = (0.68, 0.73, 0.00), and the shear in a plane that contains the field. The crystal isn't polar, so an equal pressure on all sides gives no polarisation.", "The electrons' and the atoms' parts largely cancel, so e and the figures that follow from it are rough."]}, "run_times": {"this_property": ["r²SCAN+rVV10 finite-difference Γ-point phonons with their ground state (8 atoms, 75 k-points): 3.9 min on 16 vCPUs (AMD EPYC).", "r²SCAN DFPT permittivity and Born charges with their ground state, 2 runs (8 atoms): 3.5 min (75 k-points, 192-point k-mesh for the field's response in a reduced basis) and 6.9 min (245 k-points, 864-point k-mesh for the field's response in a reduced basis) on 16 vCPUs (AMD EPYC).", "r²SCAN+rVV10 single point with Berry-phase polarisation, 3 runs (8 atoms, 6×6×6 k-mesh): 46 to 60 s each on 4 vCPUs (AMD EPYC), summing to 2.7 min.", "r²SCAN+rVV10 single point with Berry-phase polarisation, 2 runs (8 atoms, 6×6×6 k-mesh): 31 to 36 s each on 16 vCPUs (AMD EPYC).", "Together these used 4.3 vCPU-hours."]}}